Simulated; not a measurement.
{"formula": "CoIr2Ge4", "space_group": "C2/m", "property": "plasma frequency and Fermi velocity", "method": {"name": "r²SCAN", "program": "The DFT code and BoltzTraP2 26.3.1", "known_error": "In our tests on 28 metals, its plasma frequencies missed the measured ones by 13% in the median and were mostly too high, most of all in the magnets Fe and FeSn, at 1.7 and 2.6 times the measured."}, "notes": ["BoltzTraP2 interpolated the bands from 1411 irreducible k-points. The sums over the Fermi surface are at 300 K, without spin–orbit coupling. The plasma frequency is Drude's, unscreened. All electrons are taken to have one mean free path λ, which isn't calculated. Correlations that make electrons heavier are left out.", "The remaining notes are on the crystal's structure and ground state.", "r²SCAN puts the magnetic metals Cr, Fe and Co too low in energy beside many of their compounds, so one that has been made can seem unstable, most of all where that element is among its competing phases."], "structure": {"cell": {"a": 11.805, "b": 3.487, "c": 6.154, "beta": 115.71}, "sites": [["Co", "2a", 0, 0, 0], ["Ir", "4i", 0.2549, 0, 0.3057], ["Ge", "4i", 0.1502, 0, 0.8446], ["Ge", "4i", 0.411, 0, 0.7195]], "relaxed_in": "r²SCAN", "starting_structure": "a calculated one from the Alexandria database"}, "values": {"plasma_frequency_eV": 4.14, "rms_fermi_velocity_1e5_m_per_s": 4.8, "resistivity_times_mean_free_path_1e-16_ohm_m2": 15.0, "lowest_plasma_frequency_eV": 2.73, "highest_plasma_frequency_eV": 5.7, "resistivity_times_mean_free_path_along_best_axis_1e-16_ohm_m2": 8.65, "resistivity_times_mean_free_path_along_worst_axis_1e-16_ohm_m2": 29.9}, "ground_state": {"method": "r²SCAN", "program": "dft", "energy_above_hull_meV_per_atom": 61, "magnetic_order": "none"}, "notes_on_the_results": {"notes": ["The plasma frequency is 5.70 eV along b, 3.40 at 8° from c and 2.73 at 8° from the normal to the bc plane, with a root mean square of 4.14. On their own k-mesh, these sums have 0.46 states per eV and atom at the Fermi level.", "The resistivity times λ is 8.65 × 10⁻¹⁶ Ω m² along b, 19.6 at 2° from c and 29.9 at 2° from the normal to the bc plane, with a harmonic mean of 15.0."]}, "run_times": {"this_property": ["r²SCAN single point with band energies, 5 runs (7 atoms, 432 k-points): from 12 s (bands at 218 k-points) to 21 s (bands at 1,411 k-points) on 16 vCPUs (AMD EPYC), summing to 73 s.", "BoltzTraP2, band interpolation and Boltzmann transport, 3 runs (7 atoms, 3 bands): from 3 s (481 irreducible k-points) to 8 s (1,411 irreducible k-points) on 4 vCPUs (AMD EPYC), summing to 15 s.", "Together these used 20 vCPU-minutes."]}}